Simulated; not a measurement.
{"formula": "CaIrSn2", "space_group": "Cmcm", "property": "surface energy and work function", "of": {"face": "(0 0 1)", "termination": "Sn, with CaIr at 1.54 Å beneath it as cut"}, "method": {"name": "r²SCAN on a slab", "program": "dft", "known_error": "In our r²SCAN tests, work functions were 0.2 eV too low on average and up to 0.7 (37 faces of 16 crystals), and five elements' mean surface energies within 21% of measurement; compounds' are untested."}, "notes": ["The surface stress is rough: in our test on one face of a metal, it went from 0.8 to 1.9 N/m with the mesh and the thickness.", "The slab is bare and stoichiometric. A learned potential (PET-OMat) chose its cut and starting positions, from which r²SCAN relaxed it. A reconstruction may have been missed, and no other thickness was tried.", "The values leave out spin–orbit coupling."], "values": {"surface_energy_J_per_m2": 0.94, "work_function_eV": 4.07, "tensile_surface_stress_averaged_over_directions_N_per_m": 0.5, "outer_atoms_move_out_from_slab_middle_A": {"Sn": -0.11}}, "structure": {"cell": {"a": 4.328, "b": 10.851, "c": 7.579}, "sites": [["Ca", "4c", 0, 0.0676, 0.25], ["Ir", "4c", 0, 0.7884, 0.25], ["Sn", "8f", 0, 0.3549, 0.0469]], "relaxed_in": "r²SCAN", "starting_structure": "a calculated one from the Materials Project", "slab": {"atoms": 16, "thickness_A": 15.2, "surface_cell": {"a": 4.33, "b": 5.84, "gamma": 68.3}}}, "ground_state": {"method": "r²SCAN", "program": "dft", "energy_above_hull_meV_per_atom": 0, "magnetic_order": "none"}, "notes_on_the_results": {"notes": ["The cut breaks 17.0 Ca–Sn (3.23 Å), 12.8 Sn–Sn (3.22 to 3.23 Å) and 8.5 Ir–Sn (2.74 Å) bonds per nm², for the two new faces together."]}, "run_times": {"this_property": ["The learned potential PET-OMat, first guess at the structure, which DFT may not use (8 atoms): 10 s on 4 vCPUs (AMD EPYC).", "The learned potential PET-OMat, screening and relaxations of candidate slabs, 3 runs (at most 112 atoms): from 30 s (1 face) to 2.0 min (14 faces) on 16 vCPUs (AMD EPYC), summing to 3.1 min.", "r²SCAN relaxation in a fixed cell, 3 runs (cell with vacuum): from 29 s (24 atoms, 45 k-points, 4 steps) to 47 s (40 atoms, 20 k-points, 6 steps) on 16 vCPUs (AMD EPYC), summing to 1.8 min.", "r²SCAN single point, 6 runs: from 12 s (8 atoms, 1,521 k-points) to 52 s (40 atoms, 40 k-points, cell with vacuum) on 16 vCPUs (AMD EPYC), summing to 2.9 min.", "Together these used 2.1 vCPU-hours.", "These runs were for 3 cuts of its faces together."]}}